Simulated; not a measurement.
{"formula": "Pd6Zn5Sb", "space_group": "Cmmm", "property": "Mössbauer parameters", "of": {"nucleus": "121Sb"}, "method": {"name": "r²SCAN", "program": "dft", "known_error": "In our tests its isomer shifts missed 16 measured ones by 0.5 mm/s on average, and its quadrupole couplings missed 83 measured ones of various elements, three of them Sb's, by 10% in the median."}, "notes": ["The parameters are for atoms at rest. Velocities are for the γ ray of 37.13 keV. The coupling is eQVzz, for the ground level's tabulated quadrupole moment Q of −543 mb (Stone, IAEA, INDC(NDS)-0833, 2021).", "The isomer shift is against InSb, from the density at the nucleus by a straight line that is fitted to the measured shifts of 16 sites. In our tests that line put InSb itself at +0.47 mm/s, and not at zero. How well it ranks similar crystals hasn't been tested.", "Spin–orbit coupling is left out, which can move the gradients at and beside Sb. In our tests it moved some heavy elements' by next to nothing, and Bi's in Bi₂Se₃ by over half."], "caution": "Some of these results are doubtful; see the notes after them.", "structure": {"cell": {"a": 4.125, "b": 12.45, "c": 6.886}, "sites": [["Pd", "4k", 0, 0, 0.228], ["Pd", "8n", 0, 0.332, 0.2432], ["Zn", "2b", 0.5, 0, 0], ["Zn", "4i", 0, 0.1695, 0], ["Zn", "4j", 0, 0.1743, 0.5], ["Sb", "2c", 0.5, 0, 0.5]], "relaxed_in": "r²SCAN", "starting_structure": "a calculated one from the Alexandria database"}, "values": {"sites": {"Sb": {"isomer_shift_mm_per_s": 1.51, "quadrupole_coupling_mm_per_s": 1.62, "Vzz_1e21_V_per_m2": -3.71, "asymmetry": 0.77, "Vzz_axis": "along c"}}}, "ground_state": {"method": "r²SCAN", "program": "dft", "energy_above_hull_meV_per_atom": 64, "magnetic_order": "none"}, "notes_on_the_results": {"notes": ["At Sb, a coarser mesh of k-points changes the quadrupole coupling by 0.13 mm/s.", "By Löwdin's projections, Sb's valence shell holds 1.65 s and 3.80 p electrons, of which the p orbital along the axis of Vzz holds 1.25 electrons, and the two across it 1.28 each on average. These counts move charge from anions to cations, so they compare only between sites with like neighbours, and to about 0.03 electron. In our tests an imbalance of under 0.2 electron followed the gradient poorly. In a few test crystals an s electron was worth about −19 mm/s of shift, and a p electron +1.", "The remaining notes are on the crystal's structure and ground state.", "The crystal's relaxation began in space group P2/m with 12 atoms in the primitive cell, and ended within 0.03 Å of the higher symmetry of space group Cmmm."]}, "run_times": {"this_property": ["r²SCAN single point with electric field gradients (12 atoms, 1,120 k-points): 18 s on 16 vCPUs (AMD EPYC).", "r²SCAN single point with electric field gradients (12 atoms, 480 k-points): 43 s on 4 vCPUs (Intel Xeon).", "r²SCAN single point (12 atoms, 480 k-points): 69 s on 4 vCPUs (Intel Xeon).", "Together these used 12 vCPU-minutes."]}}